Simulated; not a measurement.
{"formula": "Ga2AlN3", "space_group": "Imm2", "property": "surface energy and band edges", "of": {"face": "(1 0 0)", "termination": "Ga2AlN3, with Ga2AlN3 at 1.58 Å beneath it as cut"}, "method": {"name": "r²SCAN on a slab, with HSE06 for the band edges that are marked so", "program": "dft", "known_error": "In our tests on ten faces, ionisation energies were on average 0.4 eV off in HSE06 and 0.8 in r²SCAN, and up to 1.1 and 1.7 too low (MgO), and seven faces' affinities 0.3 and 0.4 eV off on average, and up to 0.9 and 1.2; the surface energy is untested."}, "notes": ["The band edges are the crystal's own, and leave out the face's states in the gap.", "The cut breaks 9.5 Ga–N (1.95 Å) and 4.8 Al–N (1.90 Å) bonds per nm², for the two new faces together.", "The slab is bare and stoichiometric. A learned potential (PET-OMat) chose its cut and starting positions, from which r²SCAN relaxed it, with its middle held. A reconstruction may have been missed.", "The remaining notes are on the crystal's structure and ground state.", "The gap in r²SCAN is typically 20 to 30% too narrow, by our tests."], "structure": {"cell": {"a": 3.151, "b": 9.453, "c": 4.451}, "sites": [["Ga", "4d", 0, 0.3341, 0], ["Al", "2a", 0, 0, 0.0011], ["N", "2b", 0, 0.5, 0.7377], ["N", "4d", 0, 0.1627, 0.7565]], "relaxed_in": "r²SCAN", "starting_structure": "a calculated one from the Alexandria database", "slab": {"atoms": 66, "thickness_A": 17.3, "surface_cell": {"a": 4.45, "b": 9.45, "gamma": 90.0}}}, "values": {"surface_energy_J_per_m2": 2.2, "ionisation_energy_eV": 6.15, "electron_affinity_eV": 3.19, "ionisation_energy_hse06_eV": 6.61, "electron_affinity_hse06_eV": 2.84, "gap_at_face_eV": 2.48, "filled_surface_states_above_valence_top_eV": 0.24, "empty_surface_states_below_conduction_bottom_eV": 0.24, "tensile_surface_stress_averaged_over_directions_N_per_m": -0.7, "outer_atoms_move_out_from_slab_middle_A": {"N": 0.01, "Ga": -0.19, "Al": -0.21}}, "ground_state": {"method": "r²SCAN", "program": "dft", "energy_above_hull_meV_per_atom": 13, "magnetic_order": "none"}, "run_times": {"this_property": ["The learned potential PET-OMat, first guess at the structure, which DFT may not use (6 atoms): 18 s on 4 vCPUs (Intel Xeon).", "The learned potential PET-OMat, screening and relaxations of candidate slabs, 4 runs (at most 128 atoms): from 28 s (1 face) to 5.0 min (14 faces) on 16 vCPUs, summing to 7.2 min.", "r²SCAN relaxation in a fixed cell, 2 runs (cell with vacuum, 5 steps): 17 s (18 atoms, 24 k-points) and 1.9 min (42 atoms, 8 k-points) on 4 vCPUs (Intel Xeon).", "r²SCAN single point, 5 runs: from 5 s (6 atoms, 192 k-points) to 1.7 min (42 atoms, 15 k-points, cell with vacuum) on 4 vCPUs (Intel Xeon), summing to 2.6 min.", "r²SCAN relaxation in a fixed cell, 4 runs (cell with vacuum): from 13 s (30 atoms, 24 k-points, 4 steps) to 27 s (66 atoms, 9 k-points, 4 steps) on 16 vCPUs (AMD EPYC), summing to 72 s.", "r²SCAN single point, 5 runs: from 10 s (18 atoms, 12 k-points, cell with vacuum) to 30 s (30 atoms, 35 k-points, cell with vacuum) on 4 vCPUs (AMD EPYC), summing to 1.7 min.", "r²SCAN single point, 7 runs: from 16 s (42 atoms, 12 k-points, cell with vacuum) to 2.1 min (72 atoms, 90 k-points, cell with vacuum) on 16 vCPUs (AMD EPYC), summing to 4.7 min.", "r²SCAN single point with band energies, 3 runs (cell with vacuum): from 27 s (30 atoms, 35 k-points, bands at 44 k-points) to 65 s (66 atoms, 12 k-points, bands at 29 k-points) on 16 vCPUs (AMD EPYC), summing to 2.4 min.", "r²SCAN single point with band energies (6 atoms, 135 k-points, bands at 1 k-point): 5 s on 4 vCPUs (AMD EPYC).", "HSE06 single point (6 atoms, 135 k-points): 6 s on 16 vCPUs (AMD EPYC 9R45).", "HSE06 single point, 3 runs (cell with vacuum): from 17 s (18 atoms, 12 k-points) to 58 s (42 atoms, 6 k-points) on 16 vCPUs (AMD EPYC), summing to 2.1 min.", "Together these used 5.2 vCPU-hours.", "These runs were for 4 cuts of its faces together."]}}